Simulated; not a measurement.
{"formula": "Nb7Rh", "space_group": "R-3m", "property": "Bader charges", "method": {"name": "r²SCAN, with Bader's analysis of the density", "program": "our DFT code", "known_error": "In our tests on over 100 crystals, our DFT code's and VASP's mean charges of an element differed by 0.01 e in the median, and by about 0.3 e at most, in perchlorates, where our DFT code's match a calculation with all the electrons."}, "notes": ["Sites are numbered by element in the order of the structure's list, and are given only where an element's atoms differ by 0.05 e or more.", "A Bader charge is not an oxidation state: in a salt it's usually smaller, and in an alloy it also counts how the atoms share the space.", "Our own script averages the atoms' charges, and gives any maximum of the density on a bond between two like atoms of a non-metal or metalloid to those atoms.", "Electrons between the atoms, as in an electride, count as an atom's unless the density has a maximum there."], "values": {"mean_charges_e": {"Nb": 0.2, "Rh": -1.38}, "charges_of_unlike_sites_e": {"Nb1": 0.16, "Nb2": 0.22, "Nb3": 0.19}, "mean_basin_volumes_Å3": {"Nb": 16.9, "Rh": 20.5}}, "structure": {"cell": {"a": 9.272, "c": 11.206}, "sites": [["Nb", "6c", 0, 0, 0.1263], ["Nb", "18h", 0.1637, 0.8363, 0.458], ["Nb", "18h", 0.1664, 0.8336, 0.958], ["Rh", "6c", 0, 0, 0.3676]], "relaxed_in": "r²SCAN", "starting_structure": "a calculated one from the Alexandria database"}, "ground_state": {"method": "r²SCAN", "program": "our DFT code", "energy_above_hull_meV_per_atom": 14, "magnetic_order": "none"}, "run_times": {"this_property": ["Our DFT code, r²SCAN single point with Bader charges (16 atoms, 500 k-points): 24 s on 16 vCPUs (AMD EPYC)."]}}